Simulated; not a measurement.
{"formula": "Hf3Pd2CuAl3", "space_group": "P-62m", "property": "Bader charges", "method": {"name": "r²SCAN, with Bader's analysis of the density", "program": "our DFT code", "known_error": "In our tests on over 100 crystals, our DFT code's and VASP's mean charges of an element differed by 0.01 e in the median, and by about 0.3 e at most, in perchlorates, where our DFT code's match a calculation with all the electrons."}, "notes": ["A Bader charge is not an oxidation state: in a salt it's usually smaller, and in an alloy it also counts how the atoms share the space.", "Our own script averages the atoms' charges, and gives any maximum of the density on a bond between two like atoms of a non-metal or metalloid to those atoms.", "Electrons between the atoms, as in an electride, count as an atom's unless the density has a maximum there.", "The values leave out spin–orbit coupling."], "values": {"mean_charges_e": {"Hf": 1.6, "Pd": -2.45, "Cu": -2.72, "Al": 0.94}, "mean_basin_volumes_Å3": {"Hf": 14.4, "Pd": 25.5, "Cu": 23.7, "Al": 11.4}}, "structure": {"cell": {"a": 7.06, "c": 3.526}, "sites": [["Hf", "3f", 0.3984, 0, 0], ["Pd", "2d", "1/3", "2/3", 0.5], ["Cu", "1a", 0, 0, 0], ["Al", "3g", 0.7514, 0, 0.5]], "relaxed_in": "r²SCAN", "starting_structure": "a calculated one from the Alexandria database"}, "ground_state": {"method": "r²SCAN", "program": "our DFT code", "energy_above_hull_meV_per_atom": 36, "magnetic_order": "none"}, "run_times": {"this_property": ["Our DFT code, r²SCAN single point with Bader charges (9 atoms, 686 k-points): 45 s on 4 vCPUs (AMD EPYC)."]}}